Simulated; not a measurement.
{"formula": "BaAg2Sn2", "space_group": "I4/mmm", "property": "orbital make-up of the electronic states", "method": {"name": "r²SCAN, with Löwdin's projections of the states", "program": "our DFT code", "known_error": "In our tests on 61 crystals, our DFT code and VASP agreed within 0.05 eV on a centre and 1 point on a share nine times in ten, but another choice of orbitals often changes a share by 10 to 60% of itself, and typically moves a centre by 0.1 eV, or by 0.3 for an early metal's d and 0.7 for a metal's p."}, "notes": ["Our DFT code projects the states on free atoms' orbitals, made orthogonal by Löwdin's method, and our own script averages over energy, so counts and shares are approximate.", "A shell's centre is the mean energy of the middle 80% of its filled states, over all its element's atoms, and its marks are the means around their 10% and 90% points. Its count includes its share of the bonds, so a formally empty shell has one too.", "Energies are from the Fermi level, and states are counted down to −12 eV, or −17 for Ba 5p, Sn 5s and Sn 5p. A shell may have gaps between its marks, so its centre is a mean and needn't be a level. Weight in a distant band can pull a mark far out, and the centre too.", "Densities of states are of both spins, and are converged to about 5%, except beside narrow peaks and in dips. Those at the Fermi level are averaged over about 0.1 eV, so beside a steep edge they take in its tail.", "The rest of the states lies in shells that aren't named, such as most elements' outer s, or in no orbital, as between the atoms. Most metals' empty p shells aren't projected on, so their neighbours' counts and shares take in part of that weight.", "The empty d shell of Ba is projected on for the shares, and not for the counts.", "The d shell of Ba is wide enough to take in part of the neighbours' states, so its weight at the Fermi level can be too high.", "These states are calculated without spin–orbit coupling, which would split Ba 5p and Sn 5p.", "The remaining notes are on the crystal's structure and ground state.", "A crystal with this formula and space group has been made, but this one began from another, predicted structure, and needn't have the same arrangement of atoms."], "structure": {"cell": {"a": 4.812, "c": 11.756}, "sites": [["Ba", "2a", 0, 0, 0], ["Ag", "4e", 0, 0, 0.3813], ["Sn", "4d", 0, 0.5, 0.25]], "relaxed_in": "r²SCAN", "starting_structure": "a calculated one from the Alexandria database"}, "values": {"filled_shells": {"Ba 5p": {"electrons_per_atom": 6.0, "centre_eV": -13.73, "lower_mark_eV": -13.8, "upper_mark_eV": -13.5}, "Ag 4d": {"electrons_per_atom": 9.8, "centre_eV": -4.94, "lower_mark_eV": -5.6, "upper_mark_eV": -4.0}, "Sn 5s": {"electrons_per_atom": 1.7, "centre_eV": -7.0, "lower_mark_eV": -9.2, "upper_mark_eV": -2.1}, "Sn 5p": {"electrons_per_atom": 3.0, "centre_eV": -2.49, "lower_mark_eV": -6.4, "upper_mark_eV": -0.4}}, "states_at_the_fermi_level_per_eV_per_atom": 0.5, "mean_states_per_eV_per_atom_in_ranges_from_the_fermi_level": {"−1.5 to 0 eV": 0.54, "−0.3 to 0 eV": 0.48, "0 to 0.3 eV": 0.5, "0 to 1.5 eV": 0.37}, "shares_at_the_fermi_level_percent": {"Sn 5p": 48, "Ba 5d": 25, "Sn 5s": 7, "Ag 4d": 6, "the rest": 15}, "states_at_the_fermi_level_per_eV_per_atom_of_its_element": {"Ba 5d": 0.61, "Ag 4d": 0.073, "Sn 5s": 0.087, "Sn 5p": 0.6}}, "ground_state": {"method": "r²SCAN", "program": "our DFT code", "energy_above_hull_meV_per_atom": 94, "magnetic_order": "none"}, "notes_on_the_results": {"notes": ["Within 1.5 eV of the Fermi level the density of states, per eV and atom and averaged over about 0.1 eV, is highest (0.62) at −1.40 eV. It stays above half of that from −1.98 to +0.47 eV, which reaches beyond those 1.5 eV. Within 1.5 eV of the Fermi level it is lowest (0.29) at the upper end of that range.", "The remaining notes are on the crystal's structure and ground state.", "The crystal lies 94 meV per atom above another structure of this formula, a measured one (COD 7209364) in space group I4/mmm too but with its atoms arranged differently."]}, "run_times": {"this_property": ["Our DFT code, r²SCAN single point with density of states, 2 runs (5 atoms, 8×8×8 k-mesh, 15×15×15 k-mesh for the density of states): 61 s to 1.7 min each on 4 vCPUs (Intel Xeon).", "Of these, the runs added for the analysis of the shells (methods run: r²SCAN) used 4.1 vCPU-minutes.", "Of these, the runs added for the analysis of the Fermi level (methods run: r²SCAN) used 6.7 vCPU-minutes.", "A calculation may also rest on runs that weren't added for it."]}}